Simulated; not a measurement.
{"series": "Selective deposition: a molecule's loss from a layer of BuPO₃H₂ [butylphosphonic acid] on hydroxylated monoclinic ZrO₂(-111), with 4.5 bridging OH per nm², by each co-reactant", "what_changes": "the co-reactant", "about": "These values are gathered from the members' own records, and the series may have further members that aren't given here. A pair of members is compared in the methods that have both. The methods disagree on it if two put it in opposite orders, each by more than any stated margin, and it's otherwise too close to tell if one is within that margin. Signs are counted likewise. A percentage is null where the mean size is within the margin. Agreement between methods doesn't show that they're right.", "quantities": [{"quantity": "the energy of the fastest reaction's top, from the reactants, in eV", "methods_and_checks": ["Each member is the first loss from one small, full layer, of a molecule from its better-held half (or of the nearest pairs, for a disulfide). A molecule's going back as it came is left out of the losses by heat. Which sorts were searched depends on what lies near those molecules, such as a proton of the face's, so a difference between members may be their packings' doing. A lower path, or another reaction altogether, may exist. Plane-wave PAW DFT on slabs in the DFT code. Learned potentials proposed the structures, r²SCAN+rVV10 converged them, and any other method is a single point on those. Energies have no zero-point terms. The fastest of the searched reactions is taken for each member, by transition-state theory at 250 °C and 10 Pa, so its sort can change along the series. No rate can exceed the gas's collisions with a site. A star marks what is bound to the surface, and an amorphous face is one small patch, whose sites may not be typical. A product can fall back until its by-product leaves, or until a further step uses it up, which is assumed to take a second. An H atom that splits off an arriving molecule on a metal is assumed not to return. This method's transition states missed our check against measurements: r²SCAN+rVV10 put 18 of 19, mostly of small molecules on silicon and metals, lower against the gas than experiments do, and was off by 0.38 eV on average (76% of their mean size, or 3.7 decades in a rate at 250 °C), and rev-vdW-DF2 by 0.30 eV (59%). A second check judged r²SCAN+rVV10's mean errors by pass marks that we fixed beforehand. Its measurements are mostly of small molecules, and its desorptions mostly of weakly bound ones, near 200 K. The 55 free-energy barriers to desorption from metals were 22% off, mostly too high, which passes, but is no better than guessing one value for all (rev-vdW-DF2 was 30% off, mostly too low, and misses). Without Au and Ag r²SCAN+rVV10's error is 32%, which would miss. The 31 on bare oxides and graphite were 18% off, which passes (rev-vdW-DF2 was 29% off, and misses). The 20 prefactors of desorption were 1.5 decades off, mostly too high, which only just passes, but is no better than guessing one value for all. The 16 free-energy barriers to a first reaction on metals were 26% off, mostly too low, which misses (rev-vdW-DF2 was 26% off, mostly too low, and misses). The 14 free-energy barriers to a layer's decomposition on metals were 51% off, mostly too high, which misses, and is no better than guessing one value for all (rev-vdW-DF2 was 50% off, and misses). The worst was four times too high, in a perfect layer that left its fragments no free site, and 3 more layers gave no value. The 10 chances that a precursor reacts at a collision were 4.2 decades off, too high in 8, which misses, and is no better than guessing one value for all (rev-vdW-DF2 was 4.0 decades off, too high in 8, and misses). About half of those references are our estimates from the dose that saturates a face, whereas the calculation is for its best site. The 12 chances that H₂ or CH₄ reacts at a collision with a metal were 1.6 decades off, too high in 12, which passes (rev-vdW-DF2 was 1.0 decades off, too high in 10, and passes). The 43 full layers' densities were 27% off, which misses. On metals the outcome was right for 42 of 43 molecules that react on heating, and 18 of 27 that leave whole, which misses. Another 5 of its slowest cases hadn't ended. No rate was checked for a precursor of Mo, Ru or Hf, on a native oxide, or for any precursor on a layer. These are calculated steps on ideal slabs, and no forecast of whether or where a film grows, even where the methods agree. A rule that we built on such steps called 22 of 50 published cases of selective deposition rightly (44%), where always saying “no selectivity” gets 25."], "members": [{"member": "H₂ [hydrogen]", "note": "C₄H₁₀O₃P* + H₂ → BuPO₃H₂ + H*. Its top has no imaginary vibration among the atoms that were moved, so it's very flat, or needs more of the face to move. Its saddle is very loose, or another motion's. Where a top has no imaginary vibration, its softest one is taken as the reaction's. In r²SCAN+rVV10 its products lie 0.66 eV above that top, which can matter more to its rate.", "r²SCAN+rVV10": 2.74, "rev-vdW-DF2": 2.6, "optB88-vdW": 2.69, "HSE06-D3(BJ)": 2.69, "ωB97M-V": 2.94}, {"member": "H₂O [water]", "note": "C₄H₁₀O₃P* + H₂O → BuPO₃H₂ + OH*. A stretch of its way has no located saddle, and a higher one may lie there.", "rev-vdW-DF2": 0.35, "optB88-vdW": 0.34, "HSE06-D3(BJ)": 0.47, "ωB97M-V": 0.5}]}, {"quantity": "the fastest reaction's barrier from the bound molecule, in eV", "methods_and_checks": ["Each member is the first loss from one small, full layer, of a molecule from its better-held half (or of the nearest pairs, for a disulfide). A molecule's going back as it came is left out of the losses by heat. Which sorts were searched depends on what lies near those molecules, such as a proton of the face's, so a difference between members may be their packings' doing. A lower path, or another reaction altogether, may exist. Plane-wave PAW DFT on slabs in the DFT code. Learned potentials proposed the structures, r²SCAN+rVV10 converged them, and any other method is a single point on those. Energies have no zero-point terms. The fastest of the searched reactions is taken for each member, by transition-state theory at 250 °C and 10 Pa, so its sort can change along the series. No rate can exceed the gas's collisions with a site. A star marks what is bound to the surface, and an amorphous face is one small patch, whose sites may not be typical. A product can fall back until its by-product leaves, or until a further step uses it up, which is assumed to take a second. An H atom that splits off an arriving molecule on a metal is assumed not to return. This method's transition states missed our check against measurements: r²SCAN+rVV10 put 18 of 19, mostly of small molecules on silicon and metals, lower against the gas than experiments do, and was off by 0.38 eV on average (76% of their mean size, or 3.7 decades in a rate at 250 °C), and rev-vdW-DF2 by 0.30 eV (59%). A second check judged r²SCAN+rVV10's mean errors by pass marks that we fixed beforehand. Its measurements are mostly of small molecules, and its desorptions mostly of weakly bound ones, near 200 K. The 55 free-energy barriers to desorption from metals were 22% off, mostly too high, which passes, but is no better than guessing one value for all (rev-vdW-DF2 was 30% off, mostly too low, and misses). Without Au and Ag r²SCAN+rVV10's error is 32%, which would miss. The 31 on bare oxides and graphite were 18% off, which passes (rev-vdW-DF2 was 29% off, and misses). The 20 prefactors of desorption were 1.5 decades off, mostly too high, which only just passes, but is no better than guessing one value for all. The 16 free-energy barriers to a first reaction on metals were 26% off, mostly too low, which misses (rev-vdW-DF2 was 26% off, mostly too low, and misses). The 14 free-energy barriers to a layer's decomposition on metals were 51% off, mostly too high, which misses, and is no better than guessing one value for all (rev-vdW-DF2 was 50% off, and misses). The worst was four times too high, in a perfect layer that left its fragments no free site, and 3 more layers gave no value. The 10 chances that a precursor reacts at a collision were 4.2 decades off, too high in 8, which misses, and is no better than guessing one value for all (rev-vdW-DF2 was 4.0 decades off, too high in 8, and misses). About half of those references are our estimates from the dose that saturates a face, whereas the calculation is for its best site. The 12 chances that H₂ or CH₄ reacts at a collision with a metal were 1.6 decades off, too high in 12, which passes (rev-vdW-DF2 was 1.0 decades off, too high in 10, and passes). The 43 full layers' densities were 27% off, which misses. On metals the outcome was right for 42 of 43 molecules that react on heating, and 18 of 27 that leave whole, which misses. Another 5 of its slowest cases hadn't ended. No rate was checked for a precursor of Mo, Ru or Hf, on a native oxide, or for any precursor on a layer. These are calculated steps on ideal slabs, and no forecast of whether or where a film grows, even where the methods agree. A rule that we built on such steps called 22 of 50 published cases of selective deposition rightly (44%), where always saying “no selectivity” gets 25."], "members": [{"member": "H₂ [hydrogen]", "note": "C₄H₁₀O₃P* + H₂ → BuPO₃H₂ + H*. Its top has no imaginary vibration among the atoms that were moved, so it's very flat, or needs more of the face to move. Its saddle is very loose, or another motion's. Where a top has no imaginary vibration, its softest one is taken as the reaction's. In r²SCAN+rVV10 its products lie 0.66 eV above that top, which can matter more to its rate.", "r²SCAN+rVV10": 2.8, "rev-vdW-DF2": 2.67, "optB88-vdW": 2.79, "HSE06-D3(BJ)": 2.76, "ωB97M-V": 3.02}, {"member": "H₂O [water]", "note": "C₄H₁₀O₃P* + H₂O → BuPO₃H₂ + OH*. A stretch of its way has no located saddle, and a higher one may lie there.", "rev-vdW-DF2": 0.71, "optB88-vdW": 0.78, "HSE06-D3(BJ)": 0.81, "ωB97M-V": 0.89}]}, {"quantity": "the fastest reaction's effective free-energy barrier G at 250 °C and 10 Pa, in eV, such that its rate for a site is (kT/h) exp(−G/kT)", "methods_and_checks": ["Each member is the first loss from one small, full layer, of a molecule from its better-held half (or of the nearest pairs, for a disulfide). A molecule's going back as it came is left out of the losses by heat. Which sorts were searched depends on what lies near those molecules, such as a proton of the face's, so a difference between members may be their packings' doing. A lower path, or another reaction altogether, may exist. Plane-wave PAW DFT on slabs in the DFT code. Learned potentials proposed the structures, r²SCAN+rVV10 converged them, and any other method is a single point on those. Energies have no zero-point terms. The fastest of the searched reactions is taken for each member, by transition-state theory at 250 °C and 10 Pa, so its sort can change along the series. No rate can exceed the gas's collisions with a site. A star marks what is bound to the surface, and an amorphous face is one small patch, whose sites may not be typical. A product can fall back until its by-product leaves, or until a further step uses it up, which is assumed to take a second. An H atom that splits off an arriving molecule on a metal is assumed not to return. This method's transition states missed our check against measurements: r²SCAN+rVV10 put 18 of 19, mostly of small molecules on silicon and metals, lower against the gas than experiments do, and was off by 0.38 eV on average (76% of their mean size, or 3.7 decades in a rate at 250 °C), and rev-vdW-DF2 by 0.30 eV (59%). A second check judged r²SCAN+rVV10's mean errors by pass marks that we fixed beforehand. Its measurements are mostly of small molecules, and its desorptions mostly of weakly bound ones, near 200 K. The 55 free-energy barriers to desorption from metals were 22% off, mostly too high, which passes, but is no better than guessing one value for all (rev-vdW-DF2 was 30% off, mostly too low, and misses). Without Au and Ag r²SCAN+rVV10's error is 32%, which would miss. The 31 on bare oxides and graphite were 18% off, which passes (rev-vdW-DF2 was 29% off, and misses). The 20 prefactors of desorption were 1.5 decades off, mostly too high, which only just passes, but is no better than guessing one value for all. The 16 free-energy barriers to a first reaction on metals were 26% off, mostly too low, which misses (rev-vdW-DF2 was 26% off, mostly too low, and misses). The 14 free-energy barriers to a layer's decomposition on metals were 51% off, mostly too high, which misses, and is no better than guessing one value for all (rev-vdW-DF2 was 50% off, and misses). The worst was four times too high, in a perfect layer that left its fragments no free site, and 3 more layers gave no value. The 10 chances that a precursor reacts at a collision were 4.2 decades off, too high in 8, which misses, and is no better than guessing one value for all (rev-vdW-DF2 was 4.0 decades off, too high in 8, and misses). About half of those references are our estimates from the dose that saturates a face, whereas the calculation is for its best site. The 12 chances that H₂ or CH₄ reacts at a collision with a metal were 1.6 decades off, too high in 12, which passes (rev-vdW-DF2 was 1.0 decades off, too high in 10, and passes). The 43 full layers' densities were 27% off, which misses. On metals the outcome was right for 42 of 43 molecules that react on heating, and 18 of 27 that leave whole, which misses. Another 5 of its slowest cases hadn't ended. No rate was checked for a precursor of Mo, Ru or Hf, on a native oxide, or for any precursor on a layer. These are calculated steps on ideal slabs, and no forecast of whether or where a film grows, even where the methods agree. A rule that we built on such steps called 22 of 50 published cases of selective deposition rightly (44%), where always saying “no selectivity” gets 25."], "members": [{"member": "H₂ [hydrogen]", "note": "C₄H₁₀O₃P* + H₂ → BuPO₃H₂ + H*. Its top has no imaginary vibration among the atoms that were moved, so it's very flat, or needs more of the face to move. Its saddle is very loose, or another motion's. Where a top has no imaginary vibration, its softest one is taken as the reaction's. In r²SCAN+rVV10 its products lie 0.66 eV above that top, which can matter more to its rate. In r²SCAN+rVV10 that rate is 10^-24.6 s⁻¹.", "r²SCAN+rVV10": 3.91, "rev-vdW-DF2": 3.76, "optB88-vdW": 3.87, "HSE06-D3(BJ)": 3.86, "ωB97M-V": 4.11}, {"member": "H₂O [water]", "note": "C₄H₁₀O₃P* + H₂O → BuPO₃H₂ + OH*. A stretch of its way has no located saddle, and a higher one may lie there. In r²SCAN+rVV10 that rate is 10^-8.5 s⁻¹. ", "rev-vdW-DF2": 2.0, "optB88-vdW": 2.29, "HSE06-D3(BJ)": 2.46, "ωB97M-V": 2.4}]}]}